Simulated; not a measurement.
{"formula": "Cs2TcCl6", "space_group": "Fm-3m", "property": "lattice thermal conductivity", "of": {"temperature_K": 600}, "method": {"name": "the phonons' Boltzmann equation with three-phonon, four-phonon and isotope scattering but none by spins, and wave-like tunnelling between branches, on forces from r²SCAN+rVV10", "program": "The DFT code, phono3py 4.13 and FourPhonon 1.3, with our own scripts for the force constants", "known_error": "In our tests near 300 K, some in PBEsol, crystals that were too anharmonic for this method or had imaginary modes came out at 0.3 to 4 times the measured value."}, "notes": ["The crystal is taken as perfectly ordered, and any mixing of its elements on one kind of site, as in a solid solution, would usually lower the conductivity, and greatly if their masses differ widely.", "Tc is taken as one isotope, and the defects that radioactive decay leaves in a real crystal, which lower its conductivity, are left out.", "Wavevectors q are in the reciprocal axes of the conventional cell.", "The remaining notes are on the crystal's structure and ground state.", "Without a U, the gap in r²SCAN+rVV10 of a compound with moments on an open d shell can be several times too narrow.", "r²SCAN+rVV10 can choose the wrong magnetic order, or give one to a crystal that really has none."], "caution": "Some of these results are doubtful; see the notes after them.", "structure": {"cell": {"a": 10.16}, "sites": [["Cs", "8c", 0.25, 0.25, 0.25], ["Tc", "4a", 0, 0, 0], ["Cl", "24e", 0.2331, 0, 0]], "relaxed_in": "r²SCAN+rVV10", "starting_structure": "a calculated one from the Materials Project"}, "values": {"conductivity_W_per_m_K": null}, "ground_state": {"method": "r²SCAN+rVV10", "program": "dft", "energy_above_hull_meV_per_atom": 0, "magnetic_order": "antiferromagnetic"}, "notes_on_the_results": {"notes": ["The conductivity isn't settled, since in displacements as large as thermal motion's at 600 K the cubic forces are 30.8% of the harmonic ones, and we trust force constants of the lattice at rest only up to 30%. The fitted force constants give no imaginary phonon.", "Its phonons' widths are on average 11.5% of their frequencies, where we trust this perturbation theory only up to 8%. Without four-phonon scattering, whose calculated rates are unsure once they are so high, the mean width would be 6.8%. The solution itself came to 0.50 W/(m K), as a mean over directions. That and the figures below may be far off, and count as no values. In our tests, crystals that were too anharmonic mostly came out at 0.4 to 0.9 times their measured conductivities, but CuI at 4 times. The force constants were fitted to the forces in 28 randomly displaced supercells, with Born charges found by perturbation theory with PBEsol+U, on the crystal as relaxed in that, with a U of 3.5 eV on Tc.", "The forces are those of the antiferromagnetic state that was calculated, at 0 K. Its spins then have less symmetry than the crystal, so the fit averages the force constants over their domains, and misses the harmonic forces by 0.7%. Heat that the spins carry is left out, and so is their scattering of phonons. That scattering would lower the lattice's part, above all where the spins are disordered. In our test at 300 K, MnF₂, MnO and MnTe, and NiO and Fe₂O₃ with a U, came out at 0.7 to 1.4 times their measured conductivities, but Cr₂O₃ at 3.4 times.", "The heat capacity is 1.40 MJ/(m³ K). In displacements as large as classical thermal motion's, the cubic forces are 31% of the harmonic ones. The strongest bonds set that figure, which says little of a loosely held atom. Over all the modes, most of which carry little heat, the phonons' widths are on average 11.5% of their frequencies, and would be 6.8% without four-phonon scattering. Four-phonon collisions make 23% of the scattering of those that carry the heat.", "Half of the heat is carried by phonons below 29 cm⁻¹, and nine tenths below 62, in a spectrum that reaches 345 and whose widest gap runs from 185 to 269. Half is carried by free paths of over 6.8 nm, in modes that hold 1.3% of the heat capacity. Half is carried by phonons that are faster than 1.5 km/s, and half by those that live longer than 3.4 ps. These medians follow whichever modes still carry the heat, so more scattering can raise them.", "By frequency, in steps of 10 cm⁻¹ from zero, the shares of the heat are 6, 26, 23, 19, 11, 5, 3, 2 and 1%, with 5% above 90. By branch, counted from the lowest at each wavevector, the first 6 carry 28, 26, 32, 1, 2 and 4%, and the other 21 together 8%.", "These are the 8 modes with the largest shares of the heat on this mesh of 1,331 wavevectors, each with its number of equivalent wavevectors, its frequency, speed and lifetime, and their joint share: branch 3 at q = (1/11, 1/11, 1/11), ×8, 15 cm⁻¹, 2.8 km/s, 16 ps, 6.1%; branch 3 at q = (2/11, 0, 0), ×6, 15 cm⁻¹, 2.5 km/s, 23 ps, 5.0%; branch 3 at q = (3/11, 1/11, 1/11), ×24, 26 cm⁻¹, 2.6 km/s, 5.2 ps, 3.5%; branch 1 at q = (2/11, 2/11, 0), ×12, 11 cm⁻¹, 1.3 km/s, 31 ps, 2.9%; branch 1 at q = (1/11, 1/11, 1/11), ×8, 8 cm⁻¹, 1.4 km/s, 29 ps, 2.8%; branch 2 at q = (1/11, 1/11, 1/11), ×8, 8 cm⁻¹, 1.4 km/s, 29 ps, 2.8%; branch 1 at q = (3/11, 1/11, 1/11), ×24, 15 cm⁻¹, 1.6 km/s, 9.3 ps, 2.5%; branch 3 at q = (2/11, 2/11, 0), ×12, 23 cm⁻¹, 2.6 km/s, 6.0 ps, 2.2%. The modes nearest Γ also stand for the longer waves that the mesh misses, so their shares, and those of the lowest frequencies, depend on the mesh. The four-phonon rates are sampled at random, so the lifetime and share of a mode that is scattered mostly that way can be far off.", "It would be 31% higher without four-phonon scattering, the same with one isotope of each element, and 2% lower by relaxation times, which treat every collision as resisting the flow. Tunnelling between modes gives 26% of it, or 0.13 W/(m K), which is left out of the shares of the heat above. Our own correction for the longest sound waves, which phono3py's mesh samples poorly, gives 8% of the conductivity. In grains of 100 nm, whose walls scatter every phonon, it is 0.45 W/(m K), or 90% as much. That includes 0.13 W/(m K) of tunnelling, which was calculated again with the walls' scattering added to the modes' widths. Of the heat in those grains, tunnelling aside, half is carried below 30 cm⁻¹ and nine tenths below 64, and the lowest three branches carry 85%. Tunnelling isn't calculated again for the mean values without four-phonon scattering and with one isotope of each element, but is held at 0.13 W/(m K).", "By the fitted force constants, the lowest optical mode at Γ is 57 cm⁻¹, with 98% of its kinetic energy on Cs; and the lowest mode of the waves that double the cell, at L, is 31 cm⁻¹, moving the atoms mostly across the wavevector, with 46% of its kinetic energy on Cs, 35% on Cl and 19% on Tc. Under 40 cm⁻¹ the fit can be off by tens of cm⁻¹, and can hide a weak instability. A mode can be low because its atoms are heavy, so these shares needn't show which atom is held most loosely.", "At 600 K its phonons are strongly damped. Heat then also shifts their frequencies, which is left out, and can change the value by a third or more.", "A separate calculation of its harmonic spectrum, by frozen waves, found no imaginary mode at its own wavevectors."]}, "run_times": {"this_property": ["Drawing of randomly displaced supercells: 1 s on 4 vCPUs (AMD EPYC).", "r²SCAN+rVV10 single point, 32 runs (spin-polarised): from 11 s (72 atoms, 2 k-points) to 89 s (90 atoms, 6 k-points) on 16 vCPUs, summing to 16 min.", "PBEsol+U single point, 2 runs (18 atoms, spin-polarised): 19 s (36 k-points) and 22 s (72 k-points) on 4 vCPUs.", "PBEsol+U relaxation (18 atoms, 36 k-points, spin-polarised, 5 steps): 13 s on 16 vCPUs (AMD EPYC).", "PBEsol+U single point with band energies, 2 runs (18 atoms, 72 k-points, spin-polarised): 16 s (bands at 16 k-points) and 18 s (bands at 29 k-points) on 16 vCPUs (Intel Xeon).", "PBEsol+U DFPT permittivity and Born charges with their ground state (18 atoms, 36 k-points, further k-points of its own for the field's response, spin-polarised): 55 s on 16 vCPUs (Intel Xeon).", "phono3py and FourPhonon, phonon Boltzmann transport with three-phonon scattering and randomly sampled four-phonon processes, after a fit of force constants to given forces (9 atoms, 1,331 three-phonon q-points): 1.7 min on 16 vCPUs (AMD EPYC).", "Together these used 5.2 vCPU-hours."]}}